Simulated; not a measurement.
{"formula": "Ca2TiSnSi2O10", "space_group": "P-1", "property": "Seebeck coefficient against doping and temperature", "of": {"carriers": "holes"}, "method": {"name": "Boltzmann equation at a constant relaxation time, on r²SCAN's bands with spin–orbit coupling", "program": "The DFT code and BoltzTraP2 26.3.1", "known_error": "In our only tests with gaps over 1 eV in r²SCAN, on three oxides and TiCoSb, whose gaps reach 2.2 eV, it fell short of all 14 measured coefficients, typically by a third."}, "notes": ["BoltzTraP2 interpolated the bands from 365 k-points that symmetry leaves distinct, and misses further points near the edges by about 1 meV.", "Each mass is that of one parabolic band with as many holes and the same conductivity or Seebeck coefficient.", "The values without an axis are for grains of all orientations side by side. In so low a symmetry the axes are the conductivity's principal ones, which are found anew at each doping and temperature.", "While one sign of carrier conducts, the coefficient depends on how the relaxation time changes with energy, and not on its length. The second set of values has scattering in proportion to the density of states, which in doped crystals missed measurements by more, nearly always falling short, and sometimes had the wrong sign.", "Doping only moves the Fermi level in the static crystal's bands, which is crude at 10²¹ per cm³. Phonon drag and polarons are left out, and whether the crystal can be so doped or so heated isn't calculated.", "The remaining notes are on the crystal's structure and ground state.", "In a wide-gap oxide of Ti, V, Nb, Ta, Mo or W, the gap in r²SCAN is typically 0 to 15% below the measured edge of absorption, by our tests."], "caution": "Some of these results are doubtful; see the notes after them.", "values": {"net_doping_per_cm3": [1e+18, 1e+19, 1e+20, 1e+21], "seebeck_coefficient_microvolt_per_K": {"300 K": [753, 554, 357, 163], "600 K": [801, 603, 404, 204], "900 K": [832, 633, 435, 236]}, "seebeck_coefficient_with_scattering_by_density_of_states_microvolt_per_K": {"300 K": [698, 500, 307, 141], "600 K": [780, 582, 384, 189], "900 K": [813, 614, 416, 218]}, "seebeck_coefficient_by_axis_microvolt_per_K": {"best conducting": {"300 K": [764, 566, 368, 170], "600 K": [800, 602, 403, 200], "900 K": [822, 623, 425, 224]}, "second": {"300 K": [729, 530, 333, 142], "600 K": [792, 594, 396, 200], "900 K": [836, 638, 440, 244]}, "third": {"300 K": [766, 568, 371, 182], "600 K": [827, 629, 430, 231], "900 K": [865, 667, 468, 271]}}, "conductivity_over_relaxation_time_1e18_per_ohm_m_s": {"300 K": [0.006, 0.06, 0.59, 5.7], "600 K": [0.0047, 0.047, 0.47, 4.5], "900 K": [0.0038, 0.038, 0.37, 3.5]}, "conductivity_over_relaxation_time_by_axis_1e18_per_ohm_m_s": {"best conducting": {"300 K": [0.01, 0.1, 1.0, 10], "600 K": [0.0085, 0.085, 0.84, 8.0], "900 K": [0.0066, 0.066, 0.65, 6.2]}, "second": {"300 K": [0.0059, 0.059, 0.58, 4.9], "600 K": [0.0041, 0.041, 0.4, 3.7], "900 K": [0.0032, 0.032, 0.32, 3.0]}, "third": {"300 K": [0.0018, 0.018, 0.18, 1.7], "600 K": [0.0017, 0.017, 0.17, 1.6], "900 K": [0.0015, 0.015, 0.15, 1.5]}}, "fermi_level_below_the_valence_band_top_eV": {"300 K": [-0.16, -0.1, -0.04, 0.03], "600 K": [-0.38, -0.26, -0.14, -0.01], "900 K": [-0.61, -0.43, -0.25, -0.07]}, "conductivity_mass_in_electron_masses": {"300 K": [4.7, 4.7, 4.8, 5.0], "600 K": [6.0, 6.0, 6.0, 6.3], "900 K": [7.5, 7.5, 7.5, 7.9]}, "seebeck_mass_in_electron_masses": {"300 K": [7.4, 7.4, 7.4, 6.9], "600 K": [5.4, 5.4, 5.4, 5.0], "900 K": [4.6, 4.6, 4.6, 4.3]}, "highest_power_factor_over_relaxation_time_1e10_W_per_m_K2_s": {"300 K": 15, "600 K": 19, "900 K": 20}, "doping_at_that_power_factor_per_cm3": {"300 K": 9e+20, "600 K": 1e+21, "900 K": 1e+21}, "seebeck_coefficient_at_that_power_factor_microvolt_per_K": {"300 K": 176, "600 K": 204, "900 K": 236}, "gap_of_these_bands_eV": 3.69}, "structure": {"cell": {"a": 5.462, "b": 5.534, "c": 7.132, "alpha": 104.47, "beta": 103.35, "gamma": 106.02}, "sites": [["Ca", "2i", 0.3334, 0.6666, 0.2245], ["Ti", "1a", 0, 0, 0], ["Sn", "1b", 0, 0, 0.5], ["Si", "2i", 0.3211, 0.6837, 0.7513], ["O", "2i", 0.0799, 0.9243, 0.2405], ["O", "2i", 0.1001, 0.6843, 0.8735], ["O", "2i", 0.2682, 0.3871, 0.5994], ["O", "2i", 0.3222, 0.8879, 0.6206], ["O", "2i", 0.386, 0.2418, 0.0783]], "relaxed_in": "r²SCAN", "starting_structure": "a calculated one from the Materials Project"}, "ground_state": {"method": "r²SCAN", "program": "dft", "energy_above_hull_meV_per_atom": 1, "magnetic_order": "none"}, "notes_on_the_results": {"notes": ["The bands have a gap of 3.69 eV, against a gap of 3.69 eV without spin–orbit coupling.", "Within 0.3 eV of their top, the valence bands have maxima at the zone-boundary point k = (0, 0.5, −0.5) (one valley), at the zone-boundary point k = (0.5, 0, −0.5) (one valley, 0.19 eV lower) and at a point near k = (−0.12, 0.26, 0.1) (2 valleys, 0.30 eV lower). Here k is in the reciprocal axes of the conventional cell. Valleys with a barrier of under 15 meV between them count as one.", "The highest power factor is sought among the dopings of 10¹⁷ to 10²¹ per cm³ that give the coefficient the carriers' own sign, and leave the Fermi level within 0.5 eV of the gap. At 600 and 900 K it is still rising at one of those limits."]}, "run_times": {"this_property": ["r²SCAN+SOC single point with band energies, 2 runs (16 atoms, 60 k-points): 42 s (bands at 123 k-points) and 74 s (bands at 282 k-points) on 16 vCPUs (Intel Xeon).", "BoltzTraP2, band interpolation and Boltzmann transport (16 atoms, 13 bands, 365 irreducible k-points): 7 s on 4 vCPUs (AMD EPYC).", "BoltzTraP2, band interpolation and search for valleys (16 atoms, 13 bands, 365 irreducible k-points): 3 s on 4 vCPUs (AMD EPYC).", "Together these used 32 vCPU-minutes."]}}